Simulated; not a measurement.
{"material": "amorphous Y₀.₅Zr₀.₅O₁.₅N₀.₁₇ on GaN", "family": "amorphous insulators on GaN and silicon carbide", "design": {"channel": "GaN", "host": "Zr", "guest": "Y", "share": 0.5, "nitrogen": 0.1}, "what": "one periodic stack of amorphous Y₀.₅Zr₀.₅O₁.₅N₀.₁₇ and GaN(0001), with two interfaces", "formula": "Ga120Y20Zr20H18N128O67", "method": "Quenched from the melt with the learned potential PET-MAD, and partly relaxed in r²SCAN with the channel's inner planes held. The barriers use this stack's line-up, HSE06 edges for the channel, and dielectric-dependent PBE0 edges for the vibrating glass. The channel is two mirrored halves, whose backs are capped with hydrogen and face each other across a gap.", "check_against_measurements": {"summary": "Barriers for holes were compared with 18 photoemission values from three groups, mostly of simple oxides on GaN. A change of insulator within one group's values was 0.63 eV off, against 1.03 eV for predicting no change, but among the metal oxides alone it was hardly better than predicting no change. Barriers for electrons failed the same check (1.6 eV off, no better than no change), and oxynitrides, the interface's own dipole and the other properties are unchecked.", "properties": {"barrier for holes": {"bar": "missed, with an error in a change of 0.63 eV, where 0.5 was allowed and predicting no change gives 1.03", "least_change_taken_as_resolved": "0.65 eV"}}, "failed": {"barrier for electrons": "an error in a change of 1.63 eV, against a bar of 0.50 and 1.60 for predicting no change"}}, "known_limit": "Against 12 measured cases on GaN and SiC, ten of this method's conduction edges were within about 0.8 eV, as often high as low. MgO's was about 3 eV too low, and that of an oxide of Al and Ti 1.5 eV too high. So a change in the barrier for electrons between insulators was no better than predicting none.", "caveats": ["By our own rule, a cell is partly crystallised if its cations' strongest Bragg peak is over half a perfect crystal's. Glassy ones have 0.15 to 0.4 of it, and some lie between.", "The hybrid's gaps of these glasses can miss those of real films by about 2 eV either way. Silica's is 9.9 eV against a measured 8.9 (Afanas'ev and Stesmans, 2000), and MgO's barriers on GaN are 2.3 eV for holes and 0.1 for electrons, against a measured 1.2 and 2.8 (Supardan and colleagues, 2019)."], "against_photoemission": "This very pair wasn't compared. In the check's ZrO₂ on GaN, the insulator's conduction edge over the channel's valence edge is 0.32 eV below one group's measured value, and the barrier for holes is 0.75 eV above one group's measured value. Nitrogen moves the valence edge, and this design may miss by another amount.", "quench_ps": 13.8, "partly_crystallised": false, "strongest_bragg_peak_of_the_cations": 0.306, "barriers_ev": {"electrons": 1.332, "holes": 0.442}, "r2scan_gap_at_one_k_point_ev": 1.74, "largest_force_left_ev_angstrom": 0.075, "structure_from_learned_potential": {"lattice_angstrom": [[9.567, 5.524, 0.0], [-9.567, 5.524, 0.0], [0.0, 0.0, 45.959]], "sites_fractional": [["Ga", 0.0005, 0.4937, 0.6122], ["Ga", 0.1655, 0.8333, 0.6129], ["Ga", 0.9979, 0.9982, 0.6066], ["Ga", 0.1667, 0.3295, 0.6081], ["Ga", 0.3353, 0.6664, 0.6111], ["Ga", 0.3384, 0.166, 0.6098], ["Ga", 0.4992, 0.5023, 0.6108], ["Ga", 0.6709, 0.8363, 0.6094], ["Ga", 0.496, 0.9973, 0.6138], ["Ga", 0.6639, 0.329, 0.6114], ["Ga", 0.8289, 0.6595, 0.6089], ["Ga", 0.83, 0.1641, 0.6088], ["N", 0.1658, 0.6645, 0.5984], ["N", 0.3323, 0.9963, 0.5969], ["N", 0.1698, 0.1631, 0.5955], ["N", 0.3342, 0.5007, 0.5963], ["N", 0.501, 0.8346, 0.5977], ["N", 0.5027, 0.3374, 0.597], ["N", 0.6658, 0.6665, 0.5962], ["N", 0.8325, 0.0007, 0.5947], ["N", 0.6604, 0.1628, 0.5972], ["N", 0.833, 0.4936, 0.5974], ["N", 0.9969, 0.8279, 0.5964], ["N", 0.9989, 0.3291, 0.5958], ["Ga", 0.1664, 0.6664, 0.5551], ["Ga", 0.3333, 0.9989, 0.5545], ["Ga", 0.1678, 0.1664, 0.5533], ["Ga", 0.3341, 0.5009, 0.5539], ["Ga", 0.4999, 0.8342, 0.5546], ["Ga", 0.5007, 0.3342, 0.5542], ["Ga", 0.6664, 0.6667, 0.5537], ["Ga", 0.8328, 0.0002, 0.5529], ["Ga", 0.6647, 0.1657, 0.5544], ["Ga", 0.8335, 0.4985, 0.5544], ["Ga", 0.0003, 0.8321, 0.5539], ["Ga", 0.9997, 0.3331, 0.5537], ["N", 0.0, 0.5, 0.5401], ["N", 0.1667, 0.8333, 0.5401], ["N", 0.0, 0.0, 0.5401], ["N", 0.1667, 0.3333, 0.5401], ["N", 0.3333, 0.6667, 0.5401], ["N", 0.3333, 0.1667, 0.5401], ["N", 0.5, 0.5, 0.5401], ["N", 0.6667, 0.8333, 0.5401], ["N", 0.5, 0.0, 0.5401], ["N", 0.6667, 0.3333, 0.5401], ["N", 0.8333, 0.6667, 0.5401], ["N", 0.8333, 0.1667, 0.5401], ["Ga", 0.0, 0.5, 0.4975], ["Ga", 0.1667, 0.8333, 0.4975], ["Ga", 0.0, 0.0, 0.4975], ["Ga", 0.1667, 0.3333, 0.4975], ["Ga", 0.3333, 0.6667, 0.4975], ["Ga", 0.3333, 0.1667, 0.4975], ["Ga", 0.5, 0.5, 0.4975], ["Ga", 0.6667, 0.8333, 0.4975], ["Ga", 0.5, 0.0, 0.4975], ["Ga", 0.6667, 0.3333, 0.4975], ["Ga", 0.8333, 0.6667, 0.4975], ["Ga", 0.8333, 0.1667, 0.4975], ["N", 0.1667, 0.6667, 0.4835], ["N", 0.3333, 1.0, 0.4835], ["N", 0.1667, 0.1667, 0.4835], ["N", 0.3333, 0.5, 0.4835], ["N", 0.5, 0.8333, 0.4835], ["N", 0.5, 0.3333, 0.4835], ["N", 0.6667, 0.6667, 0.4835], ["N", 0.8333, 1.0, 0.4835], ["N", 0.6667, 0.1667, 0.4835], ["N", 0.8333, 0.5, 0.4835], ["N", 0.0, 0.8333, 0.4835], ["N", 1.0, 0.3333, 0.4835], ["Ga", 0.1667, 0.6667, 0.441], ["Ga", 0.3333, 1.0, 0.441], ["Ga", 0.1667, 0.1667, 0.441], ["Ga", 0.3333, 0.5, 0.441], ["Ga", 0.5, 0.8333, 0.441], ["Ga", 0.5, 0.3333, 0.441], ["Ga", 0.6667, 0.6667, 0.441], ["Ga", 0.8333, 1.0, 0.441], ["Ga", 0.6667, 0.1667, 0.441], ["Ga", 0.8333, 0.5, 0.441], ["Ga", 0.0, 0.8333, 0.441], ["Ga", 1.0, 0.3333, 0.441], ["N", 0.0, 0.5, 0.427], ["N", 0.1667, 0.8333, 0.427], ["N", 0.0, 0.0, 0.427], ["N", 0.1667, 0.3333, 0.427], ["N", 0.3333, 0.6667, 0.427], ["N", 0.3333, 0.1667, 0.427], ["N", 0.5, 0.5, 0.427], ["N", 0.6667, 0.8333, 0.427], ["N", 0.5, 0.0, 0.427], ["N", 0.6667, 0.3333, 0.427], ["N", 0.8333, 0.6667, 0.427], ["N", 0.8333, 0.1667, 0.427], ["Ga", 0.0, 0.5, 0.3844], ["Ga", 0.1667, 0.8333, 0.3844], ["Ga", 0.0, 0.0, 0.3844], ["Ga", 0.1667, 0.3333, 0.3844], ["Ga", 0.3333, 0.6667, 0.3844], ["Ga", 0.3333, 0.1667, 0.3844], ["Ga", 0.5, 0.5, 0.3844], ["Ga", 0.6667, 0.8333, 0.3844], ["Ga", 0.5, 0.0, 0.3844], ["Ga", 0.6667, 0.3333, 0.3844], ["Ga", 0.8333, 0.6667, 0.3844], ["Ga", 0.8333, 0.1667, 0.3844], ["N", 0.1667, 0.6667, 0.3705], ["N", 0.3333, 1.0, 0.3705], ["N", 0.1667, 0.1667, 0.3705], ["N", 0.3333, 0.5, 0.3705], ["N", 0.5, 0.8333, 0.3705], ["N", 0.5, 0.3333, 0.3705], ["N", 0.6667, 0.6667, 0.3705], ["N", 0.8333, 1.0, 0.3705], ["N", 0.6667, 0.1667, 0.3705], ["N", 0.8333, 0.5, 0.3705], ["N", 0.0, 0.8333, 0.3705], ["N", 1.0, 0.3333, 0.3705], ["H", 0.3333, 1.0, 0.3483], ["H", 0.1667, 0.1667, 0.3483], ["H", 0.3333, 0.5, 0.3483], ["H", 0.5, 0.8333, 0.3483], ["H", 0.6667, 0.6667, 0.3483], ["H", 0.6667, 0.1667, 0.3483], ["H", 0.8333, 0.5, 0.3483], ["H", 0.0, 0.8333, 0.3483], ["H", 1.0, 0.3333, 0.3483], ["Ga", 0.0025, 0.5065, 0.0073], ["Ga", 0.1573, 0.8312, 0.9963], ["Ga", 0.0114, 0.0103, 0.9974], ["Ga", 0.1692, 0.3353, 0.0079], ["Ga", 0.3323, 0.6657, 0.0004], ["Ga", 0.3497, 0.1687, 0.9984], ["Ga", 0.4958, 0.4937, 0.997], ["Ga", 0.6681, 0.839, 0.998], ["Ga", 0.4851, 0.9869, 0.9996], ["Ga", 0.6788, 0.3341, 0.0013], ["Ga", 0.8273, 0.6669, 0.9989], ["Ga", 0.8296, 0.1632, 0.9951], ["N", 0.1679, 0.6716, 0.0151], ["N", 0.3241, 0.9943, 0.0137], ["N", 0.1785, 0.1722, 0.0141], ["N", 0.3353, 0.5005, 0.0153], ["N", 0.5004, 0.8312, 0.0146], ["N", 0.5114, 0.3374, 0.014], ["N", 0.6606, 0.6666, 0.0124], ["N", 0.8399, 0.0055, 0.0117], ["N", 0.663, 0.1574, 0.0123], ["N", 0.8372, 0.5067, 0.0157], ["N", 0.9949, 0.8363, 0.0124], ["N", 0.9966, 0.3322, 0.0117], ["Ga", 0.1692, 0.6702, 0.0573], ["Ga", 0.3319, 0.999, 0.0559], ["Ga", 0.1683, 0.1645, 0.057], ["Ga", 0.3365, 0.5024, 0.0575], ["Ga", 0.5011, 0.8337, 0.0564], ["Ga", 0.501, 0.3342, 0.0561], ["Ga", 0.6654, 0.6669, 0.0553], ["Ga", 0.8341, 0.0001, 0.055], ["Ga", 0.6656, 0.1642, 0.0556], ["Ga", 0.8319, 0.5014, 0.0579], ["Ga", 0.9996, 0.8336, 0.0553], ["Ga", 0.9975, 0.3313, 0.0576], ["N", 0.0, 0.5, 0.0704], ["N", 0.1667, 0.8333, 0.0704], ["N", 0.0, 0.0, 0.0704], ["N", 0.1667, 0.3333, 0.0704], ["N", 0.3333, 0.6667, 0.0704], ["N", 0.3333, 0.1667, 0.0704], ["N", 0.5, 0.5, 0.0704], ["N", 0.6667, 0.8333, 0.0704], ["N", 0.5, 0.0, 0.0704], ["N", 0.6667, 0.3333, 0.0704], ["N", 0.8333, 0.6667, 0.0704], ["N", 0.8333, 0.1667, 0.0704], ["Ga", 0.0, 0.5, 0.113], ["Ga", 0.1667, 0.8333, 0.113], ["Ga", 0.0, 0.0, 0.113], ["Ga", 0.1667, 0.3333, 0.113], ["Ga", 0.3333, 0.6667, 0.113], ["Ga", 0.3333, 0.1667, 0.113], ["Ga", 0.5, 0.5, 0.113], ["Ga", 0.6667, 0.8333, 0.113], ["Ga", 0.5, 0.0, 0.113], ["Ga", 0.6667, 0.3333, 0.113], ["Ga", 0.8333, 0.6667, 0.113], ["Ga", 0.8333, 0.1667, 0.113], ["N", 0.1667, 0.6667, 0.1269], ["N", 0.3333, 1.0, 0.1269], ["N", 0.1667, 0.1667, 0.1269], ["N", 0.3333, 0.5, 0.1269], ["N", 0.5, 0.8333, 0.1269], ["N", 0.5, 0.3333, 0.1269], ["N", 0.6667, 0.6667, 0.1269], ["N", 0.8333, 1.0, 0.1269], ["N", 0.6667, 0.1667, 0.1269], ["N", 0.8333, 0.5, 0.1269], ["N", 0.0, 0.8333, 0.1269], ["N", 1.0, 0.3333, 0.1269], ["Ga", 0.1667, 0.6667, 0.1695], ["Ga", 0.3333, 1.0, 0.1695], ["Ga", 0.1667, 0.1667, 0.1695], ["Ga", 0.3333, 0.5, 0.1695], ["Ga", 0.5, 0.8333, 0.1695], ["Ga", 0.5, 0.3333, 0.1695], ["Ga", 0.6667, 0.6667, 0.1695], ["Ga", 0.8333, 1.0, 0.1695], ["Ga", 0.6667, 0.1667, 0.1695], ["Ga", 0.8333, 0.5, 0.1695], ["Ga", 0.0, 0.8333, 0.1695], ["Ga", 1.0, 0.3333, 0.1695], ["N", 0.0, 0.5, 0.1835], ["N", 0.1667, 0.8333, 0.1835], ["N", 0.0, 0.0, 0.1835], ["N", 0.1667, 0.3333, 0.1835], ["N", 0.3333, 0.6667, 0.1835], ["N", 0.3333, 0.1667, 0.1835], ["N", 0.5, 0.5, 0.1835], ["N", 0.6667, 0.8333, 0.1835], ["N", 0.5, 0.0, 0.1835], ["N", 0.6667, 0.3333, 0.1835], ["N", 0.8333, 0.6667, 0.1835], ["N", 0.8333, 0.1667, 0.1835], ["Ga", 0.0, 0.5, 0.226], ["Ga", 0.1667, 0.8333, 0.226], ["Ga", 0.0, 0.0, 0.226], ["Ga", 0.1667, 0.3333, 0.226], ["Ga", 0.3333, 0.6667, 0.226], ["Ga", 0.3333, 0.1667, 0.226], ["Ga", 0.5, 0.5, 0.226], ["Ga", 0.6667, 0.8333, 0.226], ["Ga", 0.5, 0.0, 0.226], ["Ga", 0.6667, 0.3333, 0.226], ["Ga", 0.8333, 0.6667, 0.226], ["Ga", 0.8333, 0.1667, 0.226], ["N", 0.1667, 0.6667, 0.24], ["N", 0.3333, 1.0, 0.24], ["N", 0.1667, 0.1667, 0.24], ["N", 0.3333, 0.5, 0.24], ["N", 0.5, 0.8333, 0.24], ["N", 0.5, 0.3333, 0.24], ["N", 0.6667, 0.6667, 0.24], ["N", 0.8333, 1.0, 0.24], ["N", 0.6667, 0.1667, 0.24], ["N", 0.8333, 0.5, 0.24], ["N", 0.0, 0.8333, 0.24], ["N", 1.0, 0.3333, 0.24], ["H", 0.3333, 1.0, 0.2622], ["H", 0.1667, 0.1667, 0.2622], ["H", 0.3333, 0.5, 0.2622], ["H", 0.5, 0.8333, 0.2622], ["H", 0.6667, 0.6667, 0.2622], ["H", 0.6667, 0.1667, 0.2622], ["H", 0.8333, 0.5, 0.2622], ["H", 0.0, 0.8333, 0.2622], ["H", 1.0, 0.3333, 0.2622], ["O", 0.801, 0.1443, 0.6489], ["N", 0.5104, 0.3297, 0.7065], ["O", 0.92, 0.3495, 0.8776], ["O", 0.184, 0.3223, 0.6472], ["O", 0.4949, 0.5894, 0.7958], ["N", 0.3531, 0.2399, 0.8964], ["Zr", 0.9741, 0.8125, 0.6695], ["Y", 0.8801, 0.3577, 0.9255], ["O", 0.9882, 0.978, 0.6984], ["Zr", 0.5484, 0.7063, 0.6779], ["O", 0.2209, 0.3041, 0.7088], ["N", 0.3145, 0.6482, 0.9607], ["Y", 0.9304, 0.0564, 0.9241], ["O", 0.8086, 0.4653, 0.7023], ["N", 0.4619, 0.4641, 0.9562], ["N", 0.9463, 0.2251, 0.6986], ["O", 0.0119, 0.0941, 0.8755], ["Y", 0.6046, 0.3846, 0.9381], ["O", 0.9703, 0.742, 0.7094], ["Zr", 0.8978, 0.3686, 0.7878], ["Zr", 0.4957, 0.4111, 0.8085], ["O", 0.3317, 0.6585, 0.7691], ["O", 0.107, 0.1163, 0.7543], ["Y", 0.8076, 0.4516, 0.8558], ["Zr", 0.3496, 0.8421, 0.7627], ["Y", 0.4504, 0.7921, 0.8664], ["O", 0.0942, 0.3085, 0.919], ["Zr", 0.9523, 0.0194, 0.7898], ["O", 0.4707, 0.9906, 0.6545], ["O", 0.7906, 0.8163, 0.7825], ["Y", 0.8147, 0.1289, 0.8577], ["O", 0.0659, 0.0764, 0.9597], ["O", 0.5219, 0.533, 0.6519], ["O", 0.2819, 0.0749, 0.7047], ["O", 0.6269, 0.2117, 0.9138], ["O", 0.7935, 0.2518, 0.8219], ["O", 0.3648, 0.1808, 0.6497], ["O", 0.5243, 0.3944, 0.761], ["O", 0.8399, 0.9871, 0.8266], ["Zr", 0.8348, 0.305, 0.6776], ["Zr", 0.2128, 0.1854, 0.8605], ["Y", 0.8813, 0.6703, 0.7997], ["O", 0.0486, 0.8898, 0.7858], ["O", 0.0755, 0.5991, 0.9146], ["O", 0.8886, 0.6975, 0.8468], ["Zr", 0.2702, 0.7678, 0.9363], ["O", 0.6896, 0.2252, 0.767], ["Y", 0.6141, 0.0231, 0.933], ["O", 0.9832, 0.9955, 0.6468], ["O", 0.047, 0.3119, 0.7907], ["O", 0.9703, 0.5321, 0.8131], ["O", 0.6922, 0.8508, 0.6498], ["O", 0.3432, 0.9106, 0.8038], ["Y", 0.1001, 0.9274, 0.7365], ["Zr", 0.2427, 0.0215, 0.8056], ["O", 0.6637, 0.8597, 0.9576], ["O", 0.7951, 0.5026, 0.9065], ["Zr", 0.67, 0.3526, 0.7375], ["Y", 0.1602, 0.4904, 0.8882], ["O", 0.5686, 0.9398, 0.7734], ["Y", 0.4651, 0.5802, 0.7468], ["O", 0.3225, 0.3688, 0.8353], ["O", 0.3656, 0.6596, 0.9044], ["O", 0.8143, 0.6415, 0.65], ["O", 0.3884, 0.6323, 0.706], ["O", 0.8611, 0.098, 0.7567], ["O", 0.1433, 0.7571, 0.7509], ["Y", 0.3036, 0.8028, 0.6812], ["O", 0.752, 0.3595, 0.9639], ["Zr", 0.6476, 0.4841, 0.6777], ["O", 0.7903, 0.6276, 0.9594], ["Zr", 0.6686, 0.0456, 0.7361], ["O", 0.6773, 0.9116, 0.7046], ["N", 0.1516, 0.8401, 0.6538], ["O", 0.6153, 0.7428, 0.8539], ["Zr", 0.4517, 0.1293, 0.8849], ["N", 0.1127, 0.7878, 0.9566], ["O", 0.592, 0.2379, 0.855], ["Y", 0.1904, 0.4623, 0.6797], ["O", 0.8367, 0.514, 0.7608], ["O", 0.2838, 0.384, 0.76], ["O", 0.432, 0.9234, 0.7217], ["O", 0.0011, 0.417, 0.7448], ["O", 0.8308, 0.1619, 0.9535], ["Zr", 0.4749, 0.1426, 0.683], ["O", 0.2822, 0.048, 0.8522], ["Y", 0.2651, 0.2639, 0.9392], ["Zr", 0.0011, 0.5912, 0.7282], ["O", 0.6564, 0.3195, 0.6533], ["O", 0.9083, 0.8403, 0.9106], ["O", 0.1296, 0.607, 0.6971], ["O", 0.5909, 0.9737, 0.8384], ["O", 0.9907, 0.4466, 0.6512], ["Y", 0.4981, 0.6611, 0.9391], ["O", 0.7357, 0.9963, 0.8971], ["O", 0.122, 0.1073, 0.8182], ["O", 0.6354, 0.6284, 0.7045], ["O", 0.413, 0.9295, 0.9001], ["N", 0.6577, 0.1878, 0.708], ["Zr", 0.8453, 0.0243, 0.6781], ["O", 0.311, 0.0602, 0.76], ["O", 0.436, 0.9409, 0.9608], ["O", 0.4254, 0.2064, 0.8052], ["O", 0.266, 0.605, 0.8469], ["Y", 0.1813, 0.1542, 0.6727], ["Zr", 0.3361, 0.2428, 0.7399], ["Y", 0.2506, 0.4952, 0.8064], ["O", 0.3537, 0.6673, 0.652], ["Y", 0.8366, 0.8401, 0.8659], ["O", 0.3952, 0.1898, 0.9597], ["Zr", 0.0561, 0.2649, 0.7413], ["Y", 0.6269, 0.8204, 0.809], ["O", 0.6875, 0.4782, 0.8179], ["Zr", 0.9396, 0.6947, 0.9294], ["Y", 0.5712, 0.1196, 0.8106]]}, "structure_after_r2scan": {"lattice_angstrom": [[9.567, 5.524, 0.0], [-9.567, 5.524, 0.0], [0.0, 0.0, 45.959]], "sites_fractional": [["Ga", 0.0008, 0.494, 0.6124], ["Ga", 0.1657, 0.834, 0.6132], ["Ga", 0.9982, 0.9993, 0.6068], ["Ga", 0.167, 0.33, 0.6086], ["Ga", 0.3357, 0.6668, 0.6115], ["Ga", 0.3393, 0.1667, 0.6102], ["Ga", 0.4994, 0.5029, 0.611], ["Ga", 0.6712, 0.8366, 0.6097], ["Ga", 0.4963, 0.9977, 0.614], ["Ga", 0.6644, 0.3295, 0.6116], ["Ga", 0.8286, 0.6595, 0.609], ["Ga", 0.8301, 0.1645, 0.6091], ["N", 0.1664, 0.6649, 0.5985], ["N", 0.333, 0.9971, 0.597], ["N", 0.1706, 0.1639, 0.5957], ["N", 0.3343, 0.501, 0.5965], ["N", 0.5014, 0.835, 0.5978], ["N", 0.5033, 0.3381, 0.5971], ["N", 0.6658, 0.6669, 0.5962], ["N", 0.8327, 0.0013, 0.5948], ["N", 0.6608, 0.1632, 0.5973], ["N", 0.8335, 0.4941, 0.5974], ["N", 0.9967, 0.8285, 0.5965], ["N", 0.9992, 0.3293, 0.596], ["Ga", 0.1665, 0.6665, 0.5552], ["Ga", 0.3334, 0.9991, 0.5547], ["Ga", 0.168, 0.1666, 0.5536], ["Ga", 0.3341, 0.5009, 0.5541], ["Ga", 0.4999, 0.8343, 0.5548], ["Ga", 0.5008, 0.3344, 0.5544], ["Ga", 0.6664, 0.6667, 0.5539], ["Ga", 0.8328, 0.0003, 0.553], ["Ga", 0.6646, 0.1656, 0.5546], ["Ga", 0.8335, 0.4985, 0.5545], ["Ga", 0.0003, 0.8322, 0.554], ["Ga", 0.9998, 0.3331, 0.5539], ["N", 0.0, 0.5, 0.5401], ["N", 0.1667, 0.8333, 0.5401], ["N", 0.0, 0.0, 0.5401], ["N", 0.1667, 0.3333, 0.5401], ["N", 0.3333, 0.6667, 0.5401], ["N", 0.3333, 0.1667, 0.5401], ["N", 0.5, 0.5, 0.5401], ["N", 0.6667, 0.8333, 0.5401], ["N", 0.5, 0.0, 0.5401], ["N", 0.6667, 0.3333, 0.5401], ["N", 0.8333, 0.6667, 0.5401], ["N", 0.8333, 0.1667, 0.5401], ["Ga", 0.0, 0.5, 0.4975], ["Ga", 0.1667, 0.8333, 0.4975], ["Ga", 0.0, 0.0, 0.4975], ["Ga", 0.1667, 0.3333, 0.4975], ["Ga", 0.3333, 0.6667, 0.4975], ["Ga", 0.3333, 0.1667, 0.4975], ["Ga", 0.5, 0.5, 0.4975], ["Ga", 0.6667, 0.8333, 0.4975], ["Ga", 0.5, 0.0, 0.4975], ["Ga", 0.6667, 0.3333, 0.4975], ["Ga", 0.8333, 0.6667, 0.4975], ["Ga", 0.8333, 0.1667, 0.4975], ["N", 0.1667, 0.6667, 0.4835], ["N", 0.3333, 1.0, 0.4835], ["N", 0.1667, 0.1667, 0.4835], ["N", 0.3333, 0.5, 0.4835], ["N", 0.5, 0.8333, 0.4835], ["N", 0.5, 0.3333, 0.4835], ["N", 0.6667, 0.6667, 0.4835], ["N", 0.8333, 1.0, 0.4835], ["N", 0.6667, 0.1667, 0.4835], ["N", 0.8333, 0.5, 0.4835], ["N", 0.0, 0.8333, 0.4835], ["N", 1.0, 0.3333, 0.4835], ["Ga", 0.1667, 0.6667, 0.441], ["Ga", 0.3333, 1.0, 0.441], ["Ga", 0.1667, 0.1667, 0.441], ["Ga", 0.3333, 0.5, 0.441], ["Ga", 0.5, 0.8333, 0.441], ["Ga", 0.5, 0.3333, 0.441], ["Ga", 0.6667, 0.6667, 0.441], ["Ga", 0.8333, 1.0, 0.441], ["Ga", 0.6667, 0.1667, 0.441], ["Ga", 0.8333, 0.5, 0.441], ["Ga", 0.0, 0.8333, 0.441], ["Ga", 1.0, 0.3333, 0.441], ["N", 0.0, 0.5, 0.427], ["N", 0.1667, 0.8333, 0.427], ["N", 0.0, 0.0, 0.427], ["N", 0.1667, 0.3333, 0.427], ["N", 0.3333, 0.6667, 0.427], ["N", 0.3333, 0.1667, 0.427], ["N", 0.5, 0.5, 0.427], ["N", 0.6667, 0.8333, 0.427], ["N", 0.5, 0.0, 0.427], ["N", 0.6667, 0.3333, 0.427], ["N", 0.8333, 0.6667, 0.427], ["N", 0.8333, 0.1667, 0.427], ["Ga", 0.0, 0.5, 0.3844], ["Ga", 0.1667, 0.8333, 0.3844], ["Ga", 0.0, 0.0, 0.3844], ["Ga", 0.1667, 0.3333, 0.3844], ["Ga", 0.3333, 0.6667, 0.3844], ["Ga", 0.3333, 0.1667, 0.3844], ["Ga", 0.5, 0.5, 0.3844], ["Ga", 0.6667, 0.8333, 0.3844], ["Ga", 0.5, 0.0, 0.3844], ["Ga", 0.6667, 0.3333, 0.3844], ["Ga", 0.8333, 0.6667, 0.3844], ["Ga", 0.8333, 0.1667, 0.3844], ["N", 0.1667, 0.6667, 0.3705], ["N", 0.3333, 1.0, 0.3705], ["N", 0.1667, 0.1667, 0.3705], ["N", 0.3333, 0.5, 0.3705], ["N", 0.5, 0.8333, 0.3705], ["N", 0.5, 0.3333, 0.3705], ["N", 0.6667, 0.6667, 0.3705], ["N", 0.8333, 1.0, 0.3705], ["N", 0.6667, 0.1667, 0.3705], ["N", 0.8333, 0.5, 0.3705], ["N", 0.0, 0.8333, 0.3705], ["N", 1.0, 0.3333, 0.3705], ["H", 0.3333, 1.0, 0.3483], ["H", 0.1667, 0.1667, 0.3483], ["H", 0.3333, 0.5, 0.3483], ["H", 0.5, 0.8333, 0.3483], ["H", 0.6667, 0.6667, 0.3483], ["H", 0.6667, 0.1667, 0.3483], ["H", 0.8333, 0.5, 0.3483], ["H", 0.0, 0.8333, 0.3483], ["H", 1.0, 0.3333, 0.3483], ["Ga", 0.0023, 0.5074, 0.0065], ["Ga", 0.1574, 0.8315, 0.9963], ["Ga", 0.0106, 0.0108, 0.9975], ["Ga", 0.1691, 0.3357, 0.0073], ["Ga", 0.3324, 0.6666, 0.0003], ["Ga", 0.3485, 0.1694, 0.9986], ["Ga", 0.4962, 0.4942, 0.997], ["Ga", 0.6668, 0.8382, 0.9981], ["Ga", 0.4845, 0.9872, 0.9996], ["Ga", 0.6783, 0.3349, 0.0012], ["Ga", 0.8277, 0.6676, 0.9987], ["Ga", 0.8287, 0.1628, 0.9952], ["N", 0.1678, 0.6718, 0.015], ["N", 0.324, 0.995, 0.0138], ["N", 0.1779, 0.1725, 0.0142], ["N", 0.3351, 0.5008, 0.0152], ["N", 0.5003, 0.8322, 0.0148], ["N", 0.5111, 0.3377, 0.0141], ["N", 0.6612, 0.6671, 0.0125], ["N", 0.8389, 0.0051, 0.0118], ["N", 0.6627, 0.158, 0.0123], ["N", 0.837, 0.5072, 0.0156], ["N", 0.9951, 0.8369, 0.0124], ["N", 0.9961, 0.3325, 0.0119], ["Ga", 0.169, 0.67, 0.0571], ["Ga", 0.3317, 0.999, 0.0558], ["Ga", 0.1684, 0.1649, 0.0568], ["Ga", 0.3364, 0.5024, 0.0572], ["Ga", 0.5011, 0.8338, 0.0563], ["Ga", 0.5011, 0.3344, 0.056], ["Ga", 0.6654, 0.6669, 0.0552], ["Ga", 0.8339, 0.0001, 0.0549], ["Ga", 0.6654, 0.1641, 0.0554], ["Ga", 0.8321, 0.5016, 0.0576], ["Ga", 0.9995, 0.8336, 0.0551], ["Ga", 0.9974, 0.3315, 0.0572], ["N", 0.0, 0.5, 0.0704], ["N", 0.1667, 0.8333, 0.0704], ["N", 0.0, 0.0, 0.0704], ["N", 0.1667, 0.3333, 0.0704], ["N", 0.3333, 0.6667, 0.0704], ["N", 0.3333, 0.1667, 0.0704], ["N", 0.5, 0.5, 0.0704], ["N", 0.6667, 0.8333, 0.0704], ["N", 0.5, 0.0, 0.0704], ["N", 0.6667, 0.3333, 0.0704], ["N", 0.8333, 0.6667, 0.0704], ["N", 0.8333, 0.1667, 0.0704], ["Ga", 0.0, 0.5, 0.113], ["Ga", 0.1667, 0.8333, 0.113], ["Ga", 0.0, 0.0, 0.113], ["Ga", 0.1667, 0.3333, 0.113], ["Ga", 0.3333, 0.6667, 0.113], ["Ga", 0.3333, 0.1667, 0.113], ["Ga", 0.5, 0.5, 0.113], ["Ga", 0.6667, 0.8333, 0.113], ["Ga", 0.5, 0.0, 0.113], ["Ga", 0.6667, 0.3333, 0.113], ["Ga", 0.8333, 0.6667, 0.113], ["Ga", 0.8333, 0.1667, 0.113], ["N", 0.1667, 0.6667, 0.1269], ["N", 0.3333, 1.0, 0.1269], ["N", 0.1667, 0.1667, 0.1269], ["N", 0.3333, 0.5, 0.1269], ["N", 0.5, 0.8333, 0.1269], ["N", 0.5, 0.3333, 0.1269], ["N", 0.6667, 0.6667, 0.1269], ["N", 0.8333, 1.0, 0.1269], ["N", 0.6667, 0.1667, 0.1269], ["N", 0.8333, 0.5, 0.1269], ["N", 0.0, 0.8333, 0.1269], ["N", 1.0, 0.3333, 0.1269], ["Ga", 0.1667, 0.6667, 0.1695], ["Ga", 0.3333, 1.0, 0.1695], ["Ga", 0.1667, 0.1667, 0.1695], ["Ga", 0.3333, 0.5, 0.1695], ["Ga", 0.5, 0.8333, 0.1695], ["Ga", 0.5, 0.3333, 0.1695], ["Ga", 0.6667, 0.6667, 0.1695], ["Ga", 0.8333, 1.0, 0.1695], ["Ga", 0.6667, 0.1667, 0.1695], ["Ga", 0.8333, 0.5, 0.1695], ["Ga", 0.0, 0.8333, 0.1695], ["Ga", 1.0, 0.3333, 0.1695], ["N", 0.0, 0.5, 0.1835], ["N", 0.1667, 0.8333, 0.1835], ["N", 0.0, 0.0, 0.1835], ["N", 0.1667, 0.3333, 0.1835], ["N", 0.3333, 0.6667, 0.1835], ["N", 0.3333, 0.1667, 0.1835], ["N", 0.5, 0.5, 0.1835], ["N", 0.6667, 0.8333, 0.1835], ["N", 0.5, 0.0, 0.1835], ["N", 0.6667, 0.3333, 0.1835], ["N", 0.8333, 0.6667, 0.1835], ["N", 0.8333, 0.1667, 0.1835], ["Ga", 0.0, 0.5, 0.226], ["Ga", 0.1667, 0.8333, 0.226], ["Ga", 0.0, 0.0, 0.226], ["Ga", 0.1667, 0.3333, 0.226], ["Ga", 0.3333, 0.6667, 0.226], ["Ga", 0.3333, 0.1667, 0.226], ["Ga", 0.5, 0.5, 0.226], ["Ga", 0.6667, 0.8333, 0.226], ["Ga", 0.5, 0.0, 0.226], ["Ga", 0.6667, 0.3333, 0.226], ["Ga", 0.8333, 0.6667, 0.226], ["Ga", 0.8333, 0.1667, 0.226], ["N", 0.1667, 0.6667, 0.24], ["N", 0.3333, 1.0, 0.24], ["N", 0.1667, 0.1667, 0.24], ["N", 0.3333, 0.5, 0.24], ["N", 0.5, 0.8333, 0.24], ["N", 0.5, 0.3333, 0.24], ["N", 0.6667, 0.6667, 0.24], ["N", 0.8333, 1.0, 0.24], ["N", 0.6667, 0.1667, 0.24], ["N", 0.8333, 0.5, 0.24], ["N", 0.0, 0.8333, 0.24], ["N", 1.0, 0.3333, 0.24], ["H", 0.3333, 1.0, 0.2622], ["H", 0.1667, 0.1667, 0.2622], ["H", 0.3333, 0.5, 0.2622], ["H", 0.5, 0.8333, 0.2622], ["H", 0.6667, 0.6667, 0.2622], ["H", 0.6667, 0.1667, 0.2622], ["H", 0.8333, 0.5, 0.2622], ["H", 0.0, 0.8333, 0.2622], ["H", 1.0, 0.3333, 0.2622], ["O", 0.8021, 0.1457, 0.649], ["N", 0.5093, 0.3297, 0.7066], ["O", 0.9168, 0.3492, 0.8778], ["O", 0.1836, 0.3231, 0.6477], ["O", 0.4933, 0.5907, 0.7963], ["N", 0.3521, 0.2398, 0.8965], ["Zr", 0.973, 0.8133, 0.6691], ["Y", 0.8754, 0.3574, 0.9252], ["O", 0.9874, 0.9789, 0.6987], ["Zr", 0.55, 0.7085, 0.6782], ["O", 0.219, 0.3039, 0.7093], ["N", 0.3148, 0.6484, 0.9608], ["Y", 0.9327, 0.0607, 0.9233], ["O", 0.8084, 0.4673, 0.7024], ["N", 0.4608, 0.4644, 0.9564], ["N", 0.9433, 0.2237, 0.699], ["O", 0.0121, 0.096, 0.8754], ["Y", 0.6011, 0.3833, 0.9373], ["O", 0.9738, 0.7443, 0.7088], ["Zr", 0.8967, 0.3706, 0.7876], ["Zr", 0.4929, 0.411, 0.8083], ["O", 0.336, 0.6651, 0.7695], ["O", 0.1076, 0.118, 0.7549], ["Y", 0.8052, 0.4521, 0.8551], ["Zr", 0.3502, 0.8474, 0.7625], ["Y", 0.4444, 0.7912, 0.866], ["O", 0.0954, 0.3103, 0.919], ["Zr", 0.9499, 0.0175, 0.7898], ["O", 0.4714, 0.9909, 0.6547], ["O", 0.7869, 0.8148, 0.7835], ["Y", 0.8097, 0.1295, 0.8573], ["O", 0.063, 0.0793, 0.9601], ["O", 0.5208, 0.5334, 0.652], ["O", 0.2811, 0.0759, 0.7053], ["O", 0.6235, 0.21, 0.9142], ["O", 0.7917, 0.2554, 0.8222], ["O", 0.3647, 0.1808, 0.65], ["O", 0.5238, 0.3953, 0.7613], ["O", 0.8363, 0.9885, 0.8267], ["Zr", 0.8351, 0.3065, 0.6774], ["Zr", 0.2122, 0.1854, 0.8601], ["Y", 0.8786, 0.6703, 0.7997], ["O", 0.046, 0.8889, 0.7857], ["O", 0.0726, 0.5981, 0.9146], ["O", 0.8842, 0.6981, 0.8468], ["Zr", 0.2687, 0.7664, 0.936], ["O", 0.6898, 0.2282, 0.7672], ["Y", 0.6122, 0.022, 0.933], ["O", 0.9854, 0.998, 0.647], ["O", 0.0463, 0.3145, 0.791], ["O", 0.9674, 0.5324, 0.8135], ["O", 0.6941, 0.8513, 0.6499], ["O", 0.3417, 0.9103, 0.804], ["Y", 0.0999, 0.9292, 0.7363], ["Zr", 0.2403, 0.0199, 0.8056], ["O", 0.6578, 0.8567, 0.958], ["O", 0.7927, 0.5029, 0.9066], ["Zr", 0.6706, 0.3554, 0.7374], ["Y", 0.1554, 0.4892, 0.8874], ["O", 0.5687, 0.9444, 0.7734], ["Y", 0.4658, 0.5826, 0.7471], ["O", 0.3191, 0.3689, 0.8353], ["O", 0.3599, 0.6586, 0.9043], ["O", 0.8139, 0.642, 0.6499], ["O", 0.3903, 0.6333, 0.7064], ["O", 0.8603, 0.0981, 0.7574], ["O", 0.1434, 0.7583, 0.751], ["Y", 0.3025, 0.8036, 0.6814], ["O", 0.7497, 0.3617, 0.9639], ["Zr", 0.6452, 0.4832, 0.6777], ["O", 0.793, 0.6328, 0.9592], ["Zr", 0.67, 0.0482, 0.7359], ["O", 0.6769, 0.912, 0.7048], ["N", 0.1512, 0.8412, 0.6539], ["O", 0.613, 0.7469, 0.8543], ["Zr", 0.4491, 0.1283, 0.8847], ["N", 0.1108, 0.7839, 0.9569], ["O", 0.5917, 0.2397, 0.8556], ["Y", 0.1939, 0.464, 0.6803], ["O", 0.8374, 0.5167, 0.761], ["O", 0.2843, 0.3864, 0.7605], ["O", 0.4317, 0.9273, 0.7212], ["O", 0.0013, 0.4186, 0.7449], ["O", 0.8286, 0.1619, 0.9538], ["Zr", 0.4739, 0.1408, 0.6837], ["O", 0.2803, 0.0461, 0.8526], ["Y", 0.2639, 0.2642, 0.939], ["Zr", 0.0016, 0.5927, 0.7281], ["O", 0.6578, 0.3204, 0.6533], ["O", 0.9087, 0.843, 0.9103], ["O", 0.1317, 0.6069, 0.6976], ["O", 0.5867, 0.9759, 0.839], ["O", 0.992, 0.4492, 0.6515], ["Y", 0.4959, 0.6596, 0.9384], ["O", 0.7363, 0.9992, 0.8975], ["O", 0.1179, 0.1029, 0.8187], ["O", 0.6382, 0.63, 0.7043], ["O", 0.411, 0.929, 0.9007], ["N", 0.6586, 0.191, 0.7083], ["Zr", 0.8459, 0.0252, 0.6784], ["O", 0.3106, 0.0602, 0.7605], ["O", 0.4338, 0.9404, 0.9611], ["O", 0.4217, 0.2058, 0.8061], ["O", 0.2633, 0.6044, 0.8468], ["Y", 0.1817, 0.1547, 0.673], ["Zr", 0.3358, 0.2443, 0.7401], ["Y", 0.2502, 0.4974, 0.8058], ["O", 0.3539, 0.669, 0.6524], ["Y", 0.8355, 0.8433, 0.8654], ["O", 0.393, 0.19, 0.9601], ["Zr", 0.055, 0.265, 0.7417], ["Y", 0.6232, 0.8223, 0.8089], ["O", 0.6843, 0.4775, 0.8179], ["Zr", 0.9386, 0.6957, 0.9286], ["Y", 0.57, 0.1225, 0.8104]]}, "definitions": "The barrier for holes is the channel's valence edge less the insulator's, and that for electrons is the insulator's conduction edge less the channel's. By our own rule, the glass's valence edge passes over one filled level for every 20 anions, which in oxides usually puts it 0.2 to 0.7 eV under the highest, and with nitrogen can put it further. Its conduction edge passes over up to as many empty levels that are spread over fewer than ten atoms.", "run_times": ["r²SCAN and HSE06 on the channel's crystal (4 atoms): 11 s on 16 vCPUs (Intel Xeon).", "melt, quench and vibrations of the glass with PET-MAD, 6 runs (96 atoms): 1,442 to 2,959 s each on 4 vCPUs (AMD EPYC).", "r²SCAN relaxation of the glass in the DFT code, 6 runs (96 atoms): 143 to 380 s each on 16 vCPUs (AMD EPYC, Intel Xeon).", "levels of the glass in the DFT code, once with HSE06 and twice with dielectric-dependent PBE0, 6 runs (96 atoms): 178 to 672 s each on 16 vCPUs (AMD EPYC, Intel Xeon).", "melt and quench of the insulator on the channel with PET-MAD, 10 runs (283 atoms): 654 to 1,534 s each on 16 vCPUs (AMD EPYC, Intel Xeon).", "r²SCAN relaxation of the stack in the DFT code, 10 runs (373 atoms): 397 to 1,052 s each on 16 vCPUs (AMD EPYC, Intel Xeon)."]}